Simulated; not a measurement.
{"formula": "BaSnVF6", "space_group": "P1", "property": "magnetocrystalline anisotropy and orbital moments", "method": {"name": "r²SCAN with spin–orbit coupling, in the projected form, by second variation", "program": "dft", "known_error": "On insulators with first-row d³ or high-spin d⁵ ions in our tests, it missed the measured anisotropy by up to 0.35 meV per magnetic atom. On eight of those in the DFT code, second variation missed by up to 0.13 meV, which was half of that crystal's measured value, and gave the wrong sign for one with a tiny anisotropy. r²SCAN has no unique form for spins that can tilt. On 60 random magnets with small cells, in the DFT code but with older PAW data and coarser k-meshes, the spin–orbit part in its multicollinear form, which we trust less, differed from the projected form's by a median of 21%, and had the other sign for 6. In the projected form, second variation came within 10% of self-consistent runs for 56 of the 58 of those that had both."}, "notes": ["These values belong to the calculated collinear order, which may well not be the real one, and another order would have others.", "The anisotropy is for 0 K, and includes the dipolar energy. We haven't tested the orbital moments against measurements.", "The remaining notes are on the crystal's structure and ground state.", "In our tests on five chlorides and bromides, the gap in r²SCAN with a U was up to 1.5 eV too narrow. We have tested no fluoride, whose gap may be several eV too narrow.", "r²SCAN+U can choose the wrong magnetic order, or give one to a crystal that really has none."], "caution": "Some of these results are doubtful; see the notes after them.", "structure": {"cell": {"a": 4.903, "b": 5.563, "c": 5.716, "alpha": 62.81, "beta": 86.71, "gamma": 82.53}, "sites": [["Ba", "1a", 0, 0, 0], ["Sn", "1a", 0.435, 0.3282, 0.3649], ["V", "1a", 0.7036, 0.6848, 0.6215], ["F", "1a", 0.0441, 0.4968, 0.5061], ["F", "1a", 0.3715, 0.9191, 0.689], ["F", "1a", 0.5175, 0.803, 0.2584], ["F", "1a", 0.5447, 0.3201, 0.7278], ["F", "1a", 0.8524, 0.0563, 0.4639], ["F", "1a", 0.892, 0.5441, 0.9751]], "relaxed_in": "r²SCAN+U (U = 1 eV on V)", "starting_structure": "a calculated one from the Alexandria database"}, "values": {"anisotropy_constant_MJ_per_m3": 0.01, "anisotropy_energy_meV_per_magnetic_atom": 0.009, "easy_axis": "[−0.86 −0.66 1]", "hard_axis": "[1 −0.96 0.60]", "direction_is_clear_of_the_known_error": false, "spin_magnetisation_T": 0.25, "orbital_moments_μB": {"spins along [−0.86 −0.66 1]": {"V": -0.026}, "spins along [0.50 1 0.91]": {"V": -0.026}}}, "ground_state": {"method": "r²SCAN+U", "program": "dft", "energy_above_hull_meV_per_atom": 107, "magnetic_order": "ferromagnetic", "kind_of_order_is_decided_in_this_method": false}, "notes_on_the_results": {"notes": ["Spin–orbit coupling is added to the collinear state by second variation. In r²SCAN the spin moments within atomic spheres are V 2.20 μB. This calculation leaves out the U, so its moments and gap differ from the ground state's. Without spin–orbit coupling, and on a rough k-mesh, the gap is about 1.7 eV.", "The easiest direction comes out as [−0.86 −0.66 1]. Spins along [0.50 1 0.91] cost 0.0090 meV per magnetic atom more, and along [1 −0.96 0.60], the hardest, 0.0329. The barrier between the first two is K = 0.0105 MJ/m³. K is less than semilocal functionals usually miss by in an insulator, so which direction is easier isn't settled.", "In meV per magnetic atom, the energy along [0.50 1 0.91] less that along [−0.86 −0.66 1] is made of +0.0094 from spin–orbit coupling in second variation and −0.0004 from the dipolar fields between the atoms (without a sample's shape). Half the change in each element's spin–orbit energy is Ba +0.0000, Sn −0.0081, V +0.0166, F +0.0003. That splits what two elements cause together equally between them, and would add up to the first part if second order were exact.", "Orbital moments are means over a site's atoms, projected on orthogonalised (Löwdin) atomic orbitals, in second variation, and positive where parallel to the atom's spin.", "The anisotropy field 2|K|/M would be 0.104 T and the hardness 0.45, but no field, magnetic hardness or energy product is given as a value, since K's sign isn't settled.", "The dipolar part is summed over the spin density of the run without spin–orbit coupling. It leaves out each atom's field on itself, taking an atom to be all the points that lie nearest to it. With touching spheres as the atoms, it would be +0.0047 meV per magnetic atom, in place of −0.0004.", "In its projected form, r²SCAN sees the spin density only along the direction that is being tested, so a tilt of the spins away from that direction has no exchange field.", "The finest k-mesh has 512 points, with a smearing of 0.05 eV. The directions are compared by their free energies at that smearing. The PAW data and the cutoff, of 627 eV, are the defaults of the DFT code.", "The remaining notes are on the crystal's structure and ground state.", "The magnetic order is undecided, since the lowest states are too close to rank with confidence."]}, "run_times": {"this_property": ["r²SCAN single point (9 atoms, 64 k-points, spin-polarised): 46 s on 4 vCPUs (Intel Xeon).", "NumPy and SciPy, dipolar sum over the spin density: 11 s on 4 vCPUs (Intel Xeon).", "r²SCAN single point with force-theorem magnetic anisotropy, continued from the converged state, 2 runs (9 atoms, 64 k-points, spin-polarised): 66 s and 6.2 min (512-point k-mesh for the non-self-consistent bands) on 4 vCPUs (Intel Xeon).", "Together these used 33 vCPU-minutes."]}}